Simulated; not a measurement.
{"formula": "Sr2HfMoO6", "space_group": "P2_1/c", "property": "Bader charges", "method": {"name": "r²SCAN+U (U = 2.7 eV on Mo), with Bader's analysis of the density", "program": "our DFT code", "known_error": "In our tests on over 100 crystals, our DFT code's and VASP's mean charges of an element differed by 0.01 e in the median, and by about 0.3 e at most, in perchlorates, where our DFT code's match a calculation with all the electrons."}, "notes": ["A Bader charge is not an oxidation state: in a salt it's usually smaller, and in an alloy it also counts how the atoms share the space.", "Our own script averages the atoms' charges, and gives any maximum of the density on a bond between two like atoms of a non-metal or metalloid to those atoms.", "The values leave out spin–orbit coupling.", "The remaining notes are on the crystal's structure and ground state.", "The gap in r²SCAN+U may be too narrow, but a U on Mo or W can also open a gap in a crystal that is really a metal.", "r²SCAN+U can choose the wrong magnetic order, or give one to a crystal that really has none."], "structure": {"cell": {"a": 5.757, "b": 5.746, "c": 9.866, "beta": 125.54}, "sites": [["Sr", "4e", 0.2436, 0.0219, 0.7497], ["Hf", "2a", 0, 0, 0], ["Mo", "2d", 0.5, 0, 0.5], ["O", "4e", 0.1853, 0.2256, 0.4643], ["O", "4e", 0.247, 0.7288, 0.4671], ["O", "4e", 0.3182, 0.0103, 0.2542]], "relaxed_in": "r²SCAN+U (U = 2.7 eV on Mo)", "starting_structure": "a calculated one from the Alexandria database"}, "values": {"mean_charges_e": {"Sr": 1.62, "Hf": 2.66, "Mo": 2.36, "O": -1.38}, "mean_basin_volumes_Å3": {"Sr": 16.1, "Hf": 9.7, "Mo": 10.3, "O": 13.4}}, "ground_state": {"method": "r²SCAN+U", "program": "our DFT code", "energy_above_hull_meV_per_atom": 7, "magnetic_order": "antiferromagnetic"}, "run_times": {"this_property": ["Our DFT code, r²SCAN+U single point with Bader charges (40 atoms, 96 k-points, spin-polarised): 2.5 min on 16 vCPUs (AMD EPYC)."]}}